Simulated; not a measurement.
{"series": "Loss of nPr from M(nPr)(NMe2)3 as a radical, in the gas", "what_changes": "the central atom, M", "about": "These values are gathered from the members' own records, and the series may have further members that aren't given here. A pair of members is compared in the methods that have both. The methods disagree on it if two put it in opposite orders, each by more than any stated margin, and it's otherwise too close to tell if one is within that margin. Signs are counted likewise. A percentage is null where the mean size is within the margin. Agreement between methods doesn't show that they're right.", "quantities": [{"quantity": "the reaction's enthalpy at 298 K, in kJ/mol", "methods_and_checks": [{"for": ["Ti(nPr)(NMe2)3", "Zr(nPr)(NMe2)3", "Hf(nPr)(NMe2)3"], "about": "Single points, in Gaussian bases, on PBE0-D3(BJ) structures, with shared vibrational and spin–orbit terms. CCSD(T) is in a triple-zeta basis, with MP2's correction to quadruple zeta. A member may never have been made. The check that follows covers only the members that are marked as within it. On 30 measured transition metals' bond enthalpies (nearly all to F, Cl or methyl, and none of them to Zr or Hf), ωB97M-V is off by a mean of 18 kJ/mol (4.8%), and passes the marks that were set beforehand."}, {"for": ["Si(nPr)(NMe2)3"], "about": "Single points, in Gaussian bases, on PBE0-D3(BJ) structures, with shared vibrational and spin–orbit terms. CCSD(T) is in a triple-zeta basis, with MP2's correction to quadruple zeta. A member may never have been made. The check that follows covers only the members that are marked as within it. On 36 measured main-group bond enthalpies (nearly all to H, halogens or alkyls, and none of them to Ga or In), ωB97M-V is off by a mean of 10 kJ/mol (3.1%), and passes the marks that were set beforehand."}], "members": [{"member": "Ti(nPr)(NMe2)3", "note": "It's within the check.", "ωB97M-V": 247.7, "PBE0-D3(BJ)": 243.9, "r²SCAN-D4": 246.8, "ωB97M(2)": 265.6, "CCSD(T)": 271.7}, {"member": "Zr(nPr)(NMe2)3", "ωB97M-V": 294.8, "PBE0-D3(BJ)": 277.2, "r²SCAN-D4": 262.8, "ωB97M(2)": 292.8, "CCSD(T)": 291.3}, {"member": "Hf(nPr)(NMe2)3", "ωB97M-V": 321.9, "PBE0-D3(BJ)": 301.5, "r²SCAN-D4": 286.4, "ωB97M(2)": 321.1, "CCSD(T)": 315.0}, {"member": "Si(nPr)(NMe2)3", "note": "It's within the check.", "ωB97M-V": 381.8, "PBE0-D3(BJ)": 353.1, "r²SCAN-D4": 333.1, "ωB97M(2)": 378.8, "CCSD(T)": 372.9}], "agreement": {"margin": 4.0, "all methods": {"on_each_member's_sign": {"agree": 4, "disagree": 0}, "on_each_pair's_order": {"agree": 6, "disagree": 0}}, "PBE0-D3(BJ) against ωB97M-V": {"on_each_member's_sign": {"agree": 4, "disagree": 0}, "on_each_pair's_order": {"agree": 6, "disagree": 0}, "mean_difference": -17.6, "mean_absolute_difference_as_percent_of_the_mean_size": 5.7, "mean_absolute_difference_in_changes_between_members_as_percent_of_their_mean_size": 18.0}, "r²SCAN-D4 against ωB97M-V": {"on_each_member's_sign": {"agree": 4, "disagree": 0}, "on_each_pair's_order": {"agree": 6, "disagree": 0}, "mean_difference": -29.3, "mean_absolute_difference_as_percent_of_the_mean_size": 9.4, "mean_absolute_difference_in_changes_between_members_as_percent_of_their_mean_size": 34.2}, "ωB97M(2) against ωB97M-V": {"on_each_member's_sign": {"agree": 4, "disagree": 0}, "on_each_pair's_order": {"agree": 6, "disagree": 0}, "mean_difference": 3.03, "mean_absolute_difference_as_percent_of_the_mean_size": 1.9, "mean_absolute_difference_in_changes_between_members_as_percent_of_their_mean_size": 14.9}, "CCSD(T) against ωB97M-V": {"on_each_member's_sign": {"agree": 4, "disagree": 0}, "on_each_pair's_order": {"agree": 6, "disagree": 0}, "mean_difference": 1.17, "mean_absolute_difference_as_percent_of_the_mean_size": 3.5, "mean_absolute_difference_in_changes_between_members_as_percent_of_their_mean_size": 23.8}}}, {"quantity": "the length of the bond that breaks, in Å", "methods_and_checks": ["Relaxed in PBE0-D3(BJ), in the DFT code. On 33 measured gas-phase bond lengths, PBE0-D3(BJ) is off by a mean of 0.009 Å (0.5%), and passes the marks that were set beforehand."], "members": [{"member": "Ti(nPr)(NMe2)3", "PBE0-D3(BJ)": 2.118}, {"member": "Zr(nPr)(NMe2)3", "PBE0-D3(BJ)": 2.272}, {"member": "Hf(nPr)(NMe2)3", "PBE0-D3(BJ)": 2.248}, {"member": "Si(nPr)(NMe2)3", "PBE0-D3(BJ)": 1.876}]}]}